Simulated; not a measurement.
{"formula": "Sr3As4", "space_group": "Fdd2", "property": "a calculation that gave no result", "of": {"calculation": "a search for hops corrected by DFT", "settings": {"ion": "Sr", "by": "interstitial", "charge": 0, "directions": 1}}, "method": {"name": "a search for hops corrected by DFT, for the crystal as relaxed in r²SCAN+rVV10", "program": "UPET 0.3.1, and the DFT code"}, "caution": "The crystal's structure or ground state is in some doubt; see the notes after the results.", "structure": {"cell": {"a": 14.845, "b": 17.854, "c": 5.975}, "sites": [["Sr", "8a", 0, 0, 0], ["Sr", "16b", 0.002, 0.1672, 0.4745], ["As", "16b", 0.0859, 0.3299, 0.4811], ["As", "16b", 0.0859, 0.4978, 0.001]], "relaxed_in": "r²SCAN+rVV10", "starting_structure": "a measured one from the Crystallography Open Database"}, "ground_state": {"method": "r²SCAN+rVV10", "program": "dft", "energy_above_hull_meV_per_atom": 0, "magnetic_order": "none"}, "notes_on_the_results": {"notes": ["No barrier is given for interstitial Sr in a neutral cell, since DFT didn't settle the saddle in 10 steps from the learned potential's structure. The search ran in the learned potential PET-MAD, in a supercell of 56 atoms that repeats every 12.0 Å, with the crystal's lattice held. The supercell is neutral, but its interstitial may pass charge to the crystal's bands, and a real one may be charged. As the potential relaxes it in this supercell, without DFT, the interstitial can rest in several forms. The lowest turned up only along one of the paths, and is at (0.36, 0.09, 0.42), with 5 As at 2.86 to 3.25 Å and 2 Sr at 3.12 to 3.30 Å (1 atom of As has moved 1.7 Å). Form A, which is 0.20 eV higher, is at (0.08, 0.13, 0.85), with 4 As at 2.81 to 3.13 Å and 3 Sr at 3.10 to 3.26 Å. Form B, which is 0.22 eV higher, is at (0.09, 0.20, 0.15), with 4 As at 2.82 to 3.03 Å and 3 Sr at 3.08 to 3.27 Å. In r²SCAN+rVV10, the form that turned up along a path is the lowest, and form A is 0.62 eV higher and form B is 0.65 eV higher. Energies are counted from the interstitial's lowest form, and the potential's values, in the same supercell, are in brackets. Those values, all of the potential's other figures below and the lengths of the hops come from structures that the potential relaxed and DFT didn't. The interstitial's hops calculated in r²SCAN+rVV10 are one from form A to form A, in which 2 atoms move together, by 2.77 and 2.77 Å, with its saddle at 0.80 eV (0.68); one from form A to form A, of 4.01 Å, at 0.95 eV (0.75); one from form A to form B, in which 2 atoms move together, by 2.85 and 2.42 Å, at 0.95 eV (0.75); one from form A to form B, of 2.14 Å, at 1.05 eV (0.60); one from form A to form B, in which 2 atoms move together, by 2.55 and 2.42 Å, at 1.07 eV (0.51); one from form B to form B, in which 2 atoms move together, by 2.98 and 2.42 Å, at 1.20 eV (0.86); one from form B to form B, in which 2 atoms move together, by 2.63 and 2.63 Å, at 1.20 eV (0.74). DFT's steps broke off before they had settled the saddle at 1.20 eV, so that energy is only the last step's, and is no result. The potential's own energies, on structures that it relaxed and DFT didn't, give 0.60 eV in this supercell. Taken as they stand, DFT's give a path in all three directions at 0.95 eV. That figure comes from a run that broke down, so it is no result. For such a defect a potential can be much farther from DFT than for a simple ion in a salt. In the supercell the potential has 0.60 eV for the saddle that limits its own easiest path, and on the same structures, with no atom moved, a second potential, PET-OMat, has 0.74 eV.", "The remaining notes are on the crystal's structure and ground state.", "At its size, the gap in r²SCAN+rVV10 is typically 20 to 40% too narrow, by our tests, and can be under half the real one."]}, "run_times": {"this_calculation": ["The learned potential PET-MAD, relaxations and nudged elastic bands for an interstitial's hops, then single points of the smaller cell in PET-OMat (57 atoms, at least 26 paths, minima and saddles relaxed again with 225 atoms): 74 min on 16 vCPUs (AMD EPYC).", "The learned potential PET-MAD, finite-difference Hessian to precondition DFT's steps, 10 runs (57 atoms): 28 to 43 s each on 4 vCPUs, summing to 5.6 min.", "r²SCAN+rVV10 single point, 36 runs (57 atoms, 4 k-points, spin-polarised): 22 to 66 s each on 16 vCPUs (AMD EPYC), summing to 22 min.", "Together these used 26 vCPU-hours."]}}